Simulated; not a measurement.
{"formula": "Sr2CuSbP", "space_group": "Cmc2_1", "property": "plasma frequency and Fermi velocity", "method": {"name": "r²SCAN+rVV10", "program": "The DFT code and BoltzTraP2 26.3.1", "known_error": "In our tests on 28 metals, its plasma frequencies missed the measured ones by 13% in the median and were mostly too high, most of all in the magnets Fe and FeSn, at 1.7 and 2.6 times the measured."}, "notes": ["BoltzTraP2 interpolated the bands from 987 irreducible k-points. The sums over the Fermi surface are at 300 K, without spin–orbit coupling. The plasma frequency is Drude's, unscreened. All electrons are taken to have one mean free path λ, which isn't calculated. Correlations that make electrons heavier are left out."], "structure": {"cell": {"a": 4.045, "b": 17.319, "c": 7.779}, "sites": [["Sr", "4a", 0, 0.0133, 0], ["Sr", "4a", 0, 0.2595, 0.4329], ["Cu", "4a", 0, 0.3718, 0.1046], ["Sb", "4a", 0, 0.3882, 0.7762], ["P", "4a", 0, 0.1393, 0.7297]], "relaxed_in": "r²SCAN+rVV10", "starting_structure": "a calculated one from the Open Quantum Materials Database"}, "values": {"plasma_frequency_eV": 2.61, "rms_fermi_velocity_1e5_m_per_s": 4.34, "resistivity_times_mean_free_path_1e-16_ohm_m2": 35.3, "lowest_plasma_frequency_eV": 0.42, "highest_plasma_frequency_eV": 4.02, "resistivity_times_mean_free_path_along_best_axis_1e-16_ohm_m2": 16.7, "resistivity_times_mean_free_path_along_worst_axis_1e-16_ohm_m2": 689}, "ground_state": {"method": "r²SCAN+rVV10", "program": "dft", "energy_above_hull_meV_per_atom": 93, "magnetic_order": "none"}, "notes_on_the_results": {"notes": ["The plasma frequency is 4.02 eV along a, 2.03 along c and 0.42 along b, with a root mean square of 2.61. On their own k-mesh, these sums have 0.38 states per eV and atom at the Fermi level.", "The resistivity times λ is 16.7 × 10⁻¹⁶ Ω m² along a, 42.7 along c and 689 along b, with a harmonic mean of 35.3."]}, "run_times": {"this_property": ["r²SCAN+rVV10 single point with band energies, 7 runs (10 atoms, 200 k-points): from 10 s (bands at 64 k-points) to 50 s (bands at 987 k-points) on 16 vCPUs (AMD EPYC), summing to 2.9 min.", "BoltzTraP2, band interpolation and Boltzmann transport, 4 runs (10 atoms, 5 bands): from 3 s (64 irreducible k-points) to 8 s (987 irreducible k-points) on 4 vCPUs (AMD EPYC), summing to 18 s.", "Together these used 47 vCPU-minutes."]}}